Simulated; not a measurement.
{"formula": "Sr4Bi2O", "space_group": "I4/mmm", "property": "lattice thermal conductivity", "of": {"temperature_K": 300}, "method": {"name": "harmonic phonons by finite displacements in r²SCAN+rVV10", "program": "Our DFT code for the forces and phonopy 4.13 for the interpolation, with our own scripts for the force constants and sums", "known_error": "In our tests of r²SCAN, 11 of 136 crystals with a measured structure had an imaginary mode, and in 7 crystals whose lowest mode was at 20i to 73i cm⁻¹, VASP's lay within 9 cm⁻¹ of it."}, "notes": ["Wavevectors q are in the reciprocal axes of the conventional cell.", "The vibrations are calculated without spin–orbit coupling, which can shift them with such heavy atoms.", "The remaining notes are on the crystal's structure and ground state.", "Without spin–orbit coupling, the gap in r²SCAN+rVV10 of a compound of Pb, Bi or Po can be far wider than the real one, as it is in PbTe and Bi₂Te₃.", "With spin–orbit coupling a gap in r²SCAN+rVV10 is usually too narrow, so it needn't be nearer the real one than the gap without."], "caution": "Some of these results are doubtful; see the notes after them.", "structure": {"cell": {"a": 5, "c": 17.445}, "sites": [["Sr", "4c", 0, 0.5, 0], ["Sr", "4e", 0, 0, 0.1668], ["Bi", "4e", 0, 0, 0.361], ["O", "2a", 0, 0, 0]], "relaxed_in": "r²SCAN+rVV10", "starting_structure": "a calculated one from the Open Quantum Materials Database"}, "values": {"conductivity_W_per_m_K": null}, "ground_state": {"method": "r²SCAN+rVV10", "program": "our DFT code", "energy_above_hull_meV_per_atom": 0, "magnetic_order": "none"}, "notes_on_the_results": {"notes": ["No conductivity was calculated, since the Boltzmann equation needs every phonon to be real.", "There are imaginary modes at 2 of the 4 wavevectors that were calculated. The lowest calculated mode is 42i cm⁻¹ at q = (1/2, 0, 1/2). It has 43% of its kinetic energy on Sr, 33% on O and 24% on Bi. O moves furthest. So the crystal would distort at 0 K, unless zero-point motion prevents it. Heat can make such a structure stable, which harmonic phonons can't show."]}, "run_times": {"this_property": ["Our DFT code, r²SCAN+rVV10 single point (7 atoms, 200 k-points): 14 s on 4 vCPUs (AMD EPYC).", "Our DFT code, r²SCAN+rVV10 single point, 24 runs: from 11 s to 39 s (both of those: 7 atoms, 200 k-points) on 16 vCPUs, summing to 7.8 min.", "Our DFT code, r²SCAN DFPT permittivity and Born charges with their ground state (7 atoms, 100 k-points, further k-points of its own for the field's response): 26 s on 16 vCPUs (AMD EPYC).", "phonopy, phonon spectrum and thermal properties from given force constants (7 atoms): 1 s on 4 vCPUs (AMD EPYC).", "phonopy, phonon density of states from given force constants (7 atoms): 1 s on 4 vCPUs (AMD EPYC).", "Together these used 2.2 vCPU-hours."]}}